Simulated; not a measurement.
{"formula": "Ba4In6O13", "space_group": "Iba2", "property": "Seebeck coefficient against doping and temperature", "of": {"carriers": "electrons"}, "method": {"name": "Boltzmann equation at a constant relaxation time, on r²SCAN's bands with spin–orbit coupling", "program": "The DFT code and BoltzTraP2 26.3.1", "known_error": "In our tests on 18 doped crystals with gaps under 1 eV in r²SCAN, it missed 76 measured coefficients by 24 μV/K in the median, and nine in ten by under 100. Our checks add no k-points between the lines that a note describes, so a value can occasionally be off by several times what they show, above all where many bands cross near an edge, as in a supercell."}, "notes": ["Each mass is that of one parabolic band with as many electrons and the same conductivity or Seebeck coefficient. Those are of the electrons alone, and count the undoped crystal's own among them.", "The values without an axis are for grains of all orientations side by side.", "While one sign of carrier conducts, the coefficient depends on how the relaxation time changes with energy, and not on its length. The second set of values has scattering in proportion to the density of states, which in doped crystals missed measurements by more, nearly always falling short, and sometimes had the wrong sign.", "The highest power factor is sought among the dopings of 10¹⁷ to 10²¹ per cm³ that give the coefficient the carriers' own sign, and leave the Fermi level within 0.5 eV of the gap.", "Doping only moves the Fermi level in the static crystal's bands, which is crude at 10²¹ per cm³. Phonon drag and polarons are left out, and whether the crystal can be so doped or so heated isn't calculated.", "The remaining notes are on the crystal's structure and ground state.", "The gap of an oxide of Zn, Cd, In or tetravalent Sn in r²SCAN is often half the real one."], "caution": "Some of these results are doubtful; see the notes after them.", "values": {"net_doping_per_cm3": [1e+18, 1e+19, 1e+20, 1e+21], "seebeck_coefficient_microvolt_per_K": {"300 K": [-332, -151, -42, null], "600 K": [-424, -232, -82, null], "900 K": [-456, -284, -117, null]}, "seebeck_coefficient_with_scattering_by_density_of_states_microvolt_per_K": {"300 K": [-285, -111, -18, null], "600 K": [-371, -182, -41, null], "900 K": [-414, -228, -65, null]}, "seebeck_coefficient_by_axis_microvolt_per_K": {"a": {"300 K": [-333, -152, -42, null], "600 K": [-425, -233, -85, null], "900 K": [-452, -288, -122, null]}, "b": {"300 K": [-331, -150, -39, null], "600 K": [-420, -228, -74, null], "900 K": [-467, -275, -100, null]}, "c": {"300 K": [-333, -152, -44, null], "600 K": [-426, -234, -86, null], "900 K": [-449, -289, -124, null]}}, "conductivity_over_relaxation_time_1e18_per_ohm_m_s": {"300 K": [0.095, 0.93, 7.8, null], "600 K": [0.089, 0.87, 7.6, null], "900 K": [0.087, 0.82, 7.2, null]}, "conductivity_over_relaxation_time_by_axis_1e18_per_ohm_m_s": {"a": {"300 K": [0.094, 0.92, 7.9, null], "600 K": [0.089, 0.87, 7.7, null], "900 K": [0.088, 0.83, 7.4, null]}, "b": {"300 K": [0.092, 0.89, 7.1, null], "600 K": [0.085, 0.83, 6.8, null], "900 K": [0.079, 0.75, 6.2, null]}, "c": {"300 K": [0.099, 0.97, 8.4, null], "600 K": [0.093, 0.92, 8.2, null], "900 K": [0.094, 0.87, 8.0, null]}}, "undoped_seebeck_coefficient_microvolt_per_K": {"600 K": -289, "900 K": -196}, "undoped_seebeck_coefficient_with_scattering_by_density_of_states_microvolt_per_K": {"600 K": -674, "900 K": -446}, "undoped_seebeck_coefficient_by_axis_microvolt_per_K": {"a": {"600 K": -162, "900 K": -111}, "b": {"600 K": -854, "900 K": -612}, "c": {"600 K": -101, "900 K": -60}}, "undoped_conductivity_over_relaxation_time_1e18_per_ohm_m_s": {"600 K": 0.00082, "900 K": 0.023}, "undoped_conductivity_over_relaxation_time_by_axis_1e18_per_ohm_m_s": {"a": {"600 K": 0.00091, "900 K": 0.026}, "b": {"600 K": 0.00054, "900 K": 0.015}, "c": {"600 K": 0.001, "900 K": 0.029}}, "undoped_carriers_of_each_sign_per_cm3": {"600 K": 6400000000000000.0, "900 K": 1.9e+17}, "fermi_level_above_the_conduction_band_bottom_eV": {"300 K": [-0.03, 0.05, 0.25, null], "600 K": [-0.12, 0.01, 0.23, null], "900 K": [-0.24, -0.05, 0.21, null]}, "conductivity_mass_in_electron_masses": {"300 K": [0.3, 0.3, 0.36, null], "600 K": [0.32, 0.32, 0.37, null], "900 K": [0.34, 0.34, 0.39, null]}, "seebeck_mass_in_electron_masses": {"300 K": [0.28, 0.29, 0.3, null], "600 K": [0.29, 0.29, 0.31, null], "900 K": [0.3, 0.3, 0.31, null]}, "highest_power_factor_over_relaxation_time_1e10_W_per_m_K2_s": {"300 K": 2.1, "600 K": 5.8, "900 K": 10}, "doping_at_that_power_factor_per_cm3": {"300 K": 1e+19, "600 K": 4e+19, "900 K": 7e+19}, "seebeck_coefficient_at_that_power_factor_microvolt_per_K": {"300 K": -133, "600 K": -137, "900 K": -143}, "gap_of_these_bands_eV": 0.88}, "structure": {"cell": {"a": 11.88, "b": 21.009, "c": 5.822}, "sites": [["Ba", "8c", 0.1234, 0.3362, 0], ["Ba", "8c", 0.1313, 0.1559, 0.007], ["In", "8c", 0.1061, 0.4523, 0.5023], ["In", "8c", 0.124, 0.2471, 0.5014], ["In", "8c", 0.1284, 0.0368, 0.5635], ["O", "4a", 0, 0, 0.2895], ["O", "8c", 0.0035, 0.2404, 0.7581], ["O", "8c", 0.0774, 0.4545, 0.8696], ["O", "8c", 0.117, 0.3547, 0.4813], ["O", "8c", 0.1322, 0.1319, 0.4981], ["O", "8c", 0.2195, 0.0351, 0.8968], ["O", "8c", 0.2492, 0.2472, 0.2497]], "relaxed_in": "r²SCAN", "starting_structure": "a calculated one from the Materials Project"}, "ground_state": {"method": "r²SCAN", "program": "dft", "energy_above_hull_meV_per_atom": 32, "magnetic_order": "none"}, "notes_on_the_results": {"notes": ["The undoped crystal's own electrons and holes change the coefficient by 10 μV/K or more up to 10¹⁸ per cm³ at 900 K, and the second set's often at heavier doping and lower temperature too. Those values hang on the gap, and on giving electrons and holes the same relaxation time. r²SCAN usually makes a gap too narrow. HSE06 gives these bands a gap of 1.65 eV.", "The bands have a gap of 0.88 eV, against a gap of 0.88 eV without spin–orbit coupling.", "Within 0.3 eV of their bottom, the conduction bands have minima at Γ (one valley).", "The sums count the calculated bands' states within 1.2 eV of the band edges, with BoltzTraP2's limit on the Fermi function's argument (fd._FD_XMAX) set to 60. For the second set, our script finds the mean squared velocity at each energy in bins of 0.005 meV, on up to eight randomly shifted k-meshes.", "BoltzTraP2 interpolated the bands from 301 k-points that symmetry leaves distinct, and misses further points near the edges by about 1 meV. The crystal's lattice planes lie up to 10.5 Å apart, so each k-point near a band edge was put on a line of 16 across the zone, at right angles to those planes. As a check, the sums were repeated with lines of half as many, and with a Fourier series that is smoother from one line to the next, each time with other random shifts. That changes the given tables of Seebeck coefficients and conductivities by 1% or less, with a coefficient's size taken as at least 86 μV/K and at most 500.", "The undoped values hang on the gap, and the coefficient above all on the assumption that electrons and holes have the same relaxation time. At 600 K they hold only for a perfect crystal, since a real one's defects can outnumber so few carriers. At 300 K so few carriers cross the gap that they aren't given.", "A null Seebeck coefficient at one doping is where the Fermi level would lie over 0.5 eV beyond the gap, which wasn't calculated."]}, "run_times": {"this_property": ["r²SCAN+SOC single point with band energies, 3 runs (46 atoms, 45 k-points): from 2.8 min (bands at 19 k-points) to 5.2 min (bands at 65 k-points) on 16 vCPUs (AMD EPYC), summing to 12 min.", "r²SCAN+SOC single point with band energies, 2 runs (46 atoms, 45 k-points): 6.8 min (bands at 94 k-points) and 13 min (bands at 93 k-points) on 16 vCPUs (Intel Xeon).", "BoltzTraP2, band interpolation and Boltzmann transport, 3 runs (46 atoms, 22 bands): from 13 s (163 irreducible k-points) to 21 s (301 irreducible k-points) on 4 vCPUs (AMD EPYC), summing to 49 s.", "BoltzTraP2, band interpolation and search for valleys (46 atoms, 22 bands, 120 irreducible k-points): 2 s on 4 vCPUs (AMD EPYC).", "Together these used 8.7 vCPU-hours."]}}